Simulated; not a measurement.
{"fragment": "I", "formula": "I", "covered_by": "Mo*, 24 in the cell, or 19.4 a nm²", "face": "tetragonal MoSi₂(112)", "about": "Part of a network of reactions for the thermal atomic layer deposition of MoSi2 on itself. The slab was cut from the crystal at rev-vdW-DF2's lattice (a = 3.215, c = 7.867 Å), and is 8.3 Å thick, with its lowest 57% of atoms held and Si outermost. In rev-vdW-DF2 it had the lowest surface energy of 19 endings of 9 low-index faces that aren't polar, each in its smallest cell, at chemical potentials midway between those of the film's equilibria with its two neighbouring solids. In rev-vdW-DF2's tests of this slab with Cl, CO and an adatom, a finer k-mesh than the energies' moved an energy of adsorption by up to 0.02 eV (1.8%), a wider cell (where the site was the same) by 0.03 eV (2.3%), and more held layers by 0.09 eV (7.4%), where the percentages are of those energies' mean size. Its outer atoms shift off their symmetric places, in patterns that lie within 0.02 eV a cell of one another. The film is taken to be this form of the crystal, though it may grow in another, or be amorphous.", "method": "Plane-wave PAW DFT in our DFT code. rev-vdW-DF2 made the structures and vibrations, from starts that learned potentials proposed, and r²SCAN+rVV10, optB88-vdW and RPBE are single points on those structures. optB88-vdW is close kin to rev-vdW-DF2, so their agreement shows little. RPBE has no dispersion, so it binds large fragments too weakly, to the slab and to each other. A star marks what is adsorbed. Energies are electronic, with no zero-point energy unless they say so. PET-MAD ran with D3 dispersion. The slab is Mo24Si60, with its lowest 48 atoms held, in a cell of 1.24 nm² by 27.5 Å, with a dipole correction. Its k-mesh is 2×2 shifted for structures and 3×3 for energies, which are extrapolated from a Gaussian smearing of 0.2 eV. Each energy had a search for lower electronic states. rev-vdW-DF2's also tested for a magnet, and the other methods have spin only where it found one. In a bond or a structure the slab's atoms are marked (s) and the layer's (l), and z is from the slab's highest atom under the layer alone. Atoms count as bonded within 1.22 times the sum of their covalent radii plus 0.1 Å, and hollows of different stacking aren't told apart. Wavenumbers are with the slab held still, so by the reduced mass the stretch of a bond to one of its atoms is too low, by up to about half where that atom is much the lighter. The layer is held still too, so the stretch of a heavy atom's bond to one of its light atoms can be several times too low. The layer serves as the surface. Its atoms stay near their places in the lowest arrangement found in which all touch the slab, and none of the slab's moves by over about 1.8 Å. Each energy is taken against that layer alone. Whatever the equation names is added to the whole layer. Whether such a layer would form, or last at a process's temperature, isn't tested here.", "the_layer_alone_in_rev-vdW-DF2": {"copies_by_their_bonds": {"Mo to 1 Si": 9, "Mo to 2 Mo and 5 Si": 6, "Mo to 1 Mo and 2 Si": 3, "Mo to 1 Mo and 3 Si": 3, "Mo to 2 Si": 3}, "contacts_of_bonding_length_between_copies": {"Mo–Mo": 73}}, "known_errors": ["Against 9 binding energies of H, O and small molecules on Ru, Rh and Ir, derived from measurements, the mean absolute error was 0.33 eV (29% of the mean size) in rev-vdW-DF2, 0.49 (43%) in r²SCAN+rVV10, 0.33 (29%) in optB88-vdW and 0.29 (25%) in RPBE. In rev-vdW-DF2, all of them were too strong. RPBE's error is mostly that of NH₃ and two alkanes, which it binds too weakly or not at all. In rev-vdW-DF2, 7 differences between them of over 0.2 eV (0.61 on average) were 25% off, and 100% had the right sign. So rev-vdW-DF2 missed our pass mark (0.2 eV and 25%, with differences under 50% off and 85% right in sign). Trends between faces are barely tested. No measured case had a halogen, a precursor or a large ligand, or was on Mo or a compound.", "That check is of clean faces. Among spectators only two values were checked, water's binding among O on Ru and CO's barrier to burning among O on Rh (with 0.44 of a layer, against the measured 0.5), and the mean absolute error was 0.18 eV (20% of the mean size) in rev-vdW-DF2, 0.33 (37%) in r²SCAN+rVV10, 0.18 (21%) in optB88-vdW and 0.27 (30%) in RPBE. These are too few for a pass.", "A lower arrangement may exist. A fragment that is no step's reactant has seldom had such a start.", "Of 161 random states and tops on covered faces, a search twice as long from another seed found one lower by over 0.1 eV for 29 (18%), by 1.12 eV at most, and only a higher one for 25. It found one for 1 of the 2 that had none.", "In 14 random cases with no spin in the narrower cells, VASP's r²SCAN+rVV10 gave the saddles' heights over their two ends within 0.008 eV of this program's on average (1.0% of their mean size), and 0.04 eV at worst."], "search": "The learned potential PET-MAD relaxed 32 starts. Another learned potential relaxed the lowest again, with more starts. DFT relaxed 5 of the proposed structures.", "reaction": "I(g) → I*", "its_energy_eV": {"covered": {"rev-vdW-DF2": -4.32, "r²SCAN+rVV10": -4.46, "optB88-vdW": -4.26, "RPBE": -3.8, "range": "0.66 eV, 16% of their mean size (0.20 eV without RPBE)", "signs": "agree"}, "clean": {"rev-vdW-DF2": -2.72, "r²SCAN+rVV10": -2.79, "optB88-vdW": -2.73, "RPBE": -2.32}}, "rise_from_the_clean_face_eV": {"rev-vdW-DF2": -1.61, "r²SCAN+rVV10": -1.67, "optB88-vdW": -1.53, "RPBE": -1.48, "range": "0.19 eV, 12% of their mean size (0.14 eV without RPBE)", "signs": "agree"}, "in_rev-vdW-DF2": {"bonded": "I to 3 Mo", "bonded_on_the_clean_face": "I to 1 Si", "bonds_to_the_slab_Å": {"I1–Mo(l)": [2.82, 2.88, 2.9]}, "bader_charge_e": -0.45, "work_function_eV": {"the_layer_alone": 4.26, "with_it": 4.38}, "wavenumbers_cm-1": "47 73 121", "structure_Å": "I1 0.00 0.00 4.63; Mo(l) 1.81 1.23 2.85; Mo(l) -1.32 1.32 2.41; Mo(l) -0.54 -1.28 2.11"}, "doubts": ["Some of these results are doubtful; see the notes after them."], "notes_on_the_results": {"doubts": ["I* moves distant atoms of the slab or the layer by up to 0.92 Å, so its energy may include a change of the face itself."]}, "run_times": ["a search for a fragment's layers with the learned potential PET-MAD (112 atoms): 2,851 s on 16 vCPUs (AMD EPYC).", "anneals by molecular dynamics, and relaxations with a learned potential, and not DFT (108 atoms): 99 s on one shared H100.", "relaxations with a learned potential, and not DFT, 2 runs (108 to 109 atoms): 1 to 8 s each on one shared H100.", "rev-vdW-DF2 relaxation of a slab in our DFT code, 10 runs (108 to 109 atoms): 117 to 486 s each on 16 vCPUs (AMD EPYC).", "rev-vdW-DF2 single point on a slab in our DFT code, with a search for lower electronic states, 4 runs (108 to 109 atoms): 69 to 436 s each on 16 vCPUs (AMD EPYC, Intel Xeon).", "a search for a fragment's poses with the learned potential PET-MAD (109 atoms): 319 s on 16 vCPUs (Intel Xeon).", "r²SCAN+rVV10 single point on a slab in our DFT code, with a search for lower electronic states, 2 runs (108 to 109 atoms): 256 to 450 s each on 16 vCPUs (AMD EPYC, Intel Xeon).", "optB88-vdW single point on a slab in our DFT code, with a search for lower electronic states, 2 runs (108 to 109 atoms): 132 to 135 s each on 16 vCPUs (Intel Xeon).", "RPBE single point on a slab in our DFT code, with a search for lower electronic states, 2 runs (108 to 109 atoms): 85 to 173 s each on 16 vCPUs (Intel Xeon).", "rev-vdW-DF2 force constants of an adsorbate by finite differences in our DFT code (109 atoms): 224 s on 16 vCPUs (Intel Xeon)."]}